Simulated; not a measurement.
{"subject": "Diffusion of B in place of Si, with one Si vacancy, along the coincidence interface of tetragonal MoSi2(110) with Si-terminated 3C-SiC(111)", "series": ["Vacancies, alone or with a guest, diffusing along the coincidence interface of tetragonal MoSi2(110) with Si-terminated 3C-SiC(111), in which the moving element changes", "Diffusion of B in place of Si, with one Si vacancy, along interfaces of MoSi2 (C11b), in which the liner or cap changes"], "method": "Plane-wave PAW r²SCAN, at a cutoff of 450 eV, with no spin–orbit coupling, zero-point energy, tunnelling or entropy. The periodic cell has 144 sites and one defect, 9.0 Å from its images. Its size is fixed, as are the atoms at its second interface, 13.5 Å away through the MoSi2 and 10.5 Å on the other side. The perfect crystal's cell has 81 sites, and meshes that are about as dense. The perfect crystal's lowest form was also relaxed in r²SCAN in a cell of 432 sites. That changes its lowest energy by -0.71 eV in r²SCAN, -0.61 eV in PBEsol and -0.59 eV in RPBE, and the segregation energies count from there. The perfect crystal's barriers are still the smaller cell's. A learned potential proposed the defect's forms and the hops between them, some of several atoms at once, from 4.5 Å into the MoSi2, where heights are negative, to 1.0 Å beyond the interface. Any Si site of the SiC in that zone counted as the wire's do. The guest wasn't tried on the other sites of the SiC or inside that, where it may lie lower. An optimiser of ours then relaxed on r²SCAN's forces the forms that might be lowest, and the forms and saddles of the lowest routes, aiming at 0.03 eV/Å, on 6 k-points and with a Gaussian smearing of 0.25 eV. Those runs had no spin. For some lesser hop it found only a path that stays under the route's top, and no saddle. Hops in which atoms pass from site to site in a ring round the cell, or that take an antisite about half its width from the rest of the defect, were left out. Each relaxed hop was traced from end to end, in steps that move no atom by more than about 1 Å, so a short one may have no points but its ends and its top. No frequencies were calculated. Each energy is a single point on 35 k-points, with a search for lower electronic states, extrapolated from a smearing of 0.15 eV. There the program solves a few k-points and interpolates to the rest, and the search's trials take a coarser mesh. The other methods are such single points on r²SCAN's deciding structures, on 35 k-points, scaled to their own volume of MoSi2: PBEsol (390 eV, lengths × 0.9978) and RPBE (390 eV, lengths × 1.0101). Lengths, charges and moments are r²SCAN's. A route is a chain of hops that carries B on without end, at least partly along the named direction, and its migration barrier is its highest point over that defect's lowest form. A guest and its vacancy or extra atom travel together, within about half the cell's width, so routes on which they part are left out. Of the host's atoms only Si was sent from site to site, so forms and routes with antisites weren't sought, though any that turned up count. They could raise or lower the barrier. Each migration barrier counts from the lowest state in its own cell, so where the interface binds the mover it can have a higher one than the crystal and still carry more.", "known_errors": "In random cases without a gap, a second search, twice as hard and on another potential, changed the easiest direction's value by 0.03 eV on average (2% of the mean value), and by over 0.1 eV in 4 of 32, and the other direction's by 0.02 eV on average (1% of the mean value), and by over 0.1 eV in 3 of 32. In tests, mostly of metals' grain boundaries, a new search in a cell of about twice the area changed the easiest direction's value by 0.15 eV on average (8% of the mean value), and by over 0.1 eV in 7 of 12, and the other direction's by 0.13 eV on average (6% of the mean value), and by over 0.1 eV in 3 of 11. One ordered boundary or interface at 0 K isn't a real one, which is more disordered and has many routes. In MoSi2 and WSi2 a defect's energy can converge slowly with the cell's size. So a weak binding's sign may differ at a lower coverage. ", "lab_check": "This sort missed its lab check, of activation energies along wires' interfaces. Differences between liners or caps were off by 0.39 eV, or 128% of their measured size. Real liners and caps are often amorphous, and ours are crystals.", "clean_interface": {"method": "r²SCAN", "surface_cells_of_wire_and_partner": [4, 9], "angle_between_their_shortest_lattice_vectors_deg": 0.1, "wire_strain_percent": 0, "partner_principal_strains_percent": [-2.0, -2.3], "wire_thickness_A": 13.5, "partner_thickness_A": 10.5, "wire_atoms_in_a_full_layer": 12, "wire_atoms_added_at_the_interface": 0, "wires_outer_layers": [{"atoms": 12, "spacing_from_the_partners_first_layer_A": 2.42}], "pairs_across_the_interface": {"Mo-C": {"shortest_A": 3.04}, "Mo-Si": {"shortest_A": 2.52, "within_3.18_A": {"pairs_per_nm2": 9.9, "mean_A": 2.78}}, "Si-C": {"shortest_A": 3.09}, "Si-Si": {"shortest_A": 2.34, "within_2.66_A": {"pairs_per_nm2": 2.8, "mean_A": 2.4}}}, "work_of_separation_J_m2": 3.28, "work_of_parting_one_layer_within_the_wire_J_m2": 4.05, "found_by": "learned potentials' searches over translations and the number of the wire's formula units, with the lowest forms relaxed in r²SCAN. The orientation and termination were chosen, and the interface was kept sharp."}, "doubts": ["Some of these results are doubtful; see the notes after them."], "in_the_perfect_crystal": [{"defect": "B in place of Si, with one Si vacancy", "searched": {"PET-MAD": {"starts": 42, "forms": 14, "paths": 50}, "r²SCAN": {"forms": 12, "paths": 2, "further_tops_looked_at": 2}}, "forms": [{"form": "A", "B": {"neighbours_A": {"Mo": [2.38, 2.51, 2.51, 2.57, 2.77], "Si": [2.41, 2.56, 2.61, 2.61, 2.66]}, "next_atom_beyond_those_A": 3.16, "Voronoi_volume_A3": 12.6, "from_the_nearest_Si_site_A": 0.15, "Bader_charge_e": -0.57}, "emptiest_Si_site_before_it_was_emptied": {"neighbours_A": {"Si": [2.58, 2.63, 2.63, 2.63, 2.63, 3.2, 3.2, 3.2, 3.2], "Mo": [2.6, 2.6, 2.6, 2.6, 2.62]}, "next_atom_beyond_those_A": 4.11, "Voronoi_volume_A3": 13.4}, "nearest_atom_to_that_site_now_A": 2.47, "B_to_that_A": 5.08, "over_the_lowest_form_eV": {"r²SCAN": 0.0}}, {"form": "B", "B": {"neighbours_A": {"Si": [2.4, 2.61, 2.61, 2.62, 2.62], "Mo": [2.5, 2.51, 2.51, 2.51, 2.76]}, "next_atom_beyond_those_A": 3.19, "Voronoi_volume_A3": 12.6, "from_the_nearest_Si_site_A": 0.14, "Bader_charge_e": -0.56}, "emptiest_Si_site_before_it_was_emptied": {"neighbours_A": {"Si": [2.58, 2.63, 2.63, 2.63, 2.63, 3.2, 3.2, 3.2, 3.2], "Mo": [2.6, 2.6, 2.6, 2.6, 2.62]}, "next_atom_beyond_those_A": 4.11, "Voronoi_volume_A3": 13.4}, "nearest_atom_to_that_site_now_A": 2.46, "B_to_that_A": 6.31, "over_the_lowest_form_eV": {"r²SCAN": 0.04}}, {"form": "C", "B": {"neighbours_A": {"Mo": [2.37, 2.52, 2.52, 2.7, 2.76], "Si": [2.43, 2.44, 2.53, 2.54]}, "next_atom_beyond_those_A": 3.08, "Voronoi_volume_A3": 13.5, "from_the_nearest_Si_site_A": 0.21, "Bader_charge_e": -0.6}, "emptiest_Si_site_before_it_was_emptied": {"neighbours_A": {"Si": [2.58, 2.63, 2.63, 2.63, 2.63, 3.2, 3.2, 3.2, 3.2], "Mo": [2.6, 2.6, 2.6, 2.6, 2.62]}, "next_atom_beyond_those_A": 4.11, "Voronoi_volume_A3": 13.4}, "nearest_atom_to_that_site_now_A": 2.47, "B_to_that_A": 2.84, "over_the_lowest_form_eV": {"r²SCAN": 0.08}}, {"form": "D", "B": {"neighbours_A": {"Si": [2.46, 2.59, 2.59, 2.59, 2.59, 3.19, 3.19, 3.19, 3.19], "Mo": [2.55, 2.55, 2.55, 2.55, 2.58]}, "next_atom_beyond_those_A": 4.06, "Voronoi_volume_A3": 12.7, "from_the_nearest_Si_site_A": 0.07, "Bader_charge_e": -0.53}, "emptiest_Si_site_before_it_was_emptied": {"neighbours_A": {"Si": [2.58, 2.63, 2.63, 2.63, 2.63, 3.2, 3.2, 3.2, 3.2], "Mo": [2.6, 2.6, 2.6, 2.6, 2.62]}, "next_atom_beyond_those_A": 4.11, "Voronoi_volume_A3": 13.4}, "nearest_atom_to_that_site_now_A": 2.47, "B_to_that_A": 5.31, "over_the_lowest_form_eV": {"r²SCAN": 0.09}}, {"form": "E", "B": {"neighbours_A": {"Si": [2.39, 2.46, 2.46, 2.7, 2.7], "Mo": [2.44, 2.44, 2.62, 2.62, 2.77]}, "next_atom_beyond_those_A": 3.2, "Voronoi_volume_A3": 12.7, "from_the_nearest_Si_site_A": 0.2, "Bader_charge_e": -0.61}, "emptiest_Si_site_before_it_was_emptied": {"neighbours_A": {"Si": [2.58, 2.63, 2.63, 2.63, 2.63, 3.2, 3.2, 3.2, 3.2], "Mo": [2.6, 2.6, 2.6, 2.6, 2.62]}, "next_atom_beyond_those_A": 4.11, "Voronoi_volume_A3": 13.4}, "nearest_atom_to_that_site_now_A": 2.46, "B_to_that_A": 3.06, "over_the_lowest_form_eV": {"r²SCAN": 0.1}}, {"form": "F", "B": {"neighbours_A": {"Si": [1.94, 1.94]}, "next_atom_beyond_those_A": 2.35, "Voronoi_volume_A3": 14.6, "from_the_nearest_Si_site_A": 1.64, "Bader_charge_e": -1.54}, "emptiest_Si_site_before_it_was_emptied": {"neighbours_A": {"Si": [2.58, 2.63, 2.63, 2.63, 2.63, 3.2, 3.2, 3.2, 3.2], "Mo": [2.6, 2.6, 2.6, 2.6, 2.62]}, "next_atom_beyond_those_A": 4.11, "Voronoi_volume_A3": 13.4}, "nearest_atom_to_that_site_now_A": 1.68, "B_to_that_A": 1.68, "over_the_lowest_form_eV": {"r²SCAN": 0.24}}], "main_hops": [{"hop": 1, "between_forms": ["E", "F"], "atoms_that_move_A": [["B", 1.59]], "B_at_the_top": {"neighbours_A": {"Si": [1.98, 1.98], "Mo": [2.34, 2.34, 2.52]}, "next_atom_beyond_those_A": 2.99, "Voronoi_volume_A3": 14.4, "Bader_charge_e": -1.37}, "top_over_its_two_ends_eV": {"r²SCAN": [0.14, 0.0]}, "top_over_the_lowest_form_eV": {"r²SCAN": 0.24}}, {"hop": 2, "between_forms": ["C", "E"], "atoms_that_move_A": [["Si", 2.44]], "Si_at_the_top": {"neighbours_A": {"Mo": [2.36, 2.45, 2.69], "Si": [2.39, 2.73, 2.86], "B": [2.6]}, "next_atom_beyond_those_A": 3.0, "Voronoi_volume_A3": 16.2, "Bader_charge_e": 0.07}, "top_over_its_two_ends_eV": {"r²SCAN": [0.54, 0.52]}, "top_over_the_lowest_form_eV": {"r²SCAN": 0.61}}], "lowest_route_in_any_direction": {"hops_in_a_repeat": 6, "repeat_A": 3.2, "highest_hop": 2, "migration_barrier_eV": {"r²SCAN": 0.61, "PBEsol": 0.61, "RPBE": 0.55}}}], "at_the_interface": [{"defect": "B in place of Si, with one Si vacancy", "searched": {"PET-MAD": {"starts": 272, "forms": 329, "paths": 1379}, "r²SCAN": {"forms": 39, "paths": 16, "further_tops_looked_at": 67}}, "forms": [{"form": "A", "B": {"height_A": -2.05, "neighbours_A": {"Si": [2.01, 2.03]}, "next_atom_beyond_those_A": 2.34, "Voronoi_volume_A3": 15.2, "from_the_nearest_Si_site_A": 1.42, "Bader_charge_e": -1.36}, "emptiest_Si_site_before_it_was_emptied": {"height_A": -1.27, "neighbours_A": {"Si": [2.52, 2.56, 2.57, 2.62, 2.87, 2.93, 3.14, 3.18], "Mo": [2.58, 2.61, 2.63, 2.63], "C": [3.15]}, "next_atom_beyond_those_A": 3.47, "Voronoi_volume_A3": 14.1}, "nearest_atom_to_that_site_now_A": 1.59, "B_to_that_A": 1.59, "over_the_lowest_form_eV": {"r²SCAN": 0.0}}, {"form": "B", "B": {"height_A": -2.07, "neighbours_A": {"Si": [2.0, 2.0, 2.09]}, "next_atom_beyond_those_A": 2.39, "Voronoi_volume_A3": 12.6, "from_the_nearest_Si_site_A": 1.6}, "emptiest_Si_site_before_it_was_emptied": {"height_A": -1.26, "neighbours_A": {"Si": [2.56, 2.58, 2.63, 2.65, 2.72], "Mo": [2.58, 2.58, 2.59, 2.62]}, "next_atom_beyond_those_A": 3.12, "Voronoi_volume_A3": 14.2}, "nearest_atom_to_that_site_now_A": 2.3, "B_to_that_A": 3.56, "over_the_lowest_form_eV": {"r²SCAN": 0.61}}, {"form": "C", "B": {"height_A": -1.52, "neighbours_A": {"Si": [2.22, 2.26, 2.47], "Mo": [2.32, 2.41, 2.54]}, "next_atom_beyond_those_A": 2.81, "Voronoi_volume_A3": 13.0, "from_the_nearest_Si_site_A": 0.43, "Bader_charge_e": -0.6}, "emptiest_Si_site_before_it_was_emptied": {"height_A": -1.12, "neighbours_A": {"Si": [2.46, 2.57, 2.65, 2.66, 2.7], "Mo": [2.56, 2.59, 2.61, 2.67]}, "next_atom_beyond_those_A": 3.21, "Voronoi_volume_A3": 14.3}, "nearest_atom_to_that_site_now_A": 2.38, "B_to_that_A": 4.4, "over_the_lowest_form_eV": {"r²SCAN": 0.94}}, {"form": "D", "B": {"height_A": -1.1, "neighbours_A": {"Mo": [2.22, 2.27, 2.36], "Si": [2.37]}, "next_atom_beyond_those_A": 3.07, "Voronoi_volume_A3": 16.2, "from_the_nearest_Si_site_A": 1.26, "Bader_charge_e": -0.61}, "emptiest_Si_site_before_it_was_emptied": {"height_A": -1.27, "neighbours_A": {"Si": [2.55, 2.57, 2.57, 2.58, 2.91, 2.93, 3.14, 3.17, 3.3], "Mo": [2.58, 2.59, 2.6, 2.61], "C": [3.09]}, "next_atom_beyond_those_A": 3.93, "Voronoi_volume_A3": 13.9}, "nearest_atom_to_that_site_now_A": 1.34, "B_to_that_A": 1.34, "over_the_lowest_form_eV": {"r²SCAN": 0.98}}, {"form": "E", "B": {"height_A": -2.05, "neighbours_A": {"Si": [2.04, 2.05, 2.07], "Mo": [2.35, 2.43, 2.44]}, "next_atom_beyond_those_A": 2.81, "Voronoi_volume_A3": 12.4, "from_the_nearest_Si_site_A": 1.55, "Bader_charge_e": -1.54}, "emptiest_Si_site_before_it_was_emptied": {"height_A": -1.27, "neighbours_A": {"Si": [2.55, 2.57, 2.57, 2.58, 2.91, 2.93, 3.14, 3.17, 3.3], "Mo": [2.58, 2.59, 2.6, 2.61], "C": [3.09]}, "next_atom_beyond_those_A": 3.93, "Voronoi_volume_A3": 13.9}, "nearest_atom_to_that_site_now_A": 2.29, "B_to_that_A": 3.77, "over_the_lowest_form_eV": {"r²SCAN": 1.13}}], "main_hops": [{"hop": 1, "between_forms": ["C", "D"], "atoms_that_move_A": [["Si", 2.44], ["B", 1.46]], "B_at_the_top": {"height_A": -1.02, "neighbours_A": {"Si": [2.11, 2.23], "Mo": [2.28, 2.29, 2.43]}, "next_atom_beyond_those_A": 3.18, "Voronoi_volume_A3": 14.0, "Bader_charge_e": -0.96}, "top_over_its_two_ends_eV": {"r²SCAN": [0.55, 0.51]}, "top_over_the_lowest_form_eV": {"r²SCAN": 1.49}}, {"hop": 2, "between_forms": ["B", "E"], "atoms_that_move_A": [["Si", 2.52], ["Si", 2.25], ["Si", 2.17]], "Si_at_the_top": {"height_A": -1.34, "neighbours_A": {"Mo": [2.36, 2.38, 2.86], "Si": [2.46, 2.67, 2.73], "B": [2.61]}, "next_atom_beyond_those_A": 3.04, "Voronoi_volume_A3": 15.7, "Bader_charge_e": 0.06, "moment_muB": 0.0}, "top_over_its_two_ends_eV": {"r²SCAN": [1.09, 0.57]}, "top_over_the_lowest_form_eV": {"r²SCAN": 1.7}}], "lowest_route_along_[-111]": {"hops_in_a_repeat": 24, "repeat_A": {"[-111]": 4.54, "the normal to [-111]": 7.84}, "highest_hop": 2, "migration_barrier_eV": {"r²SCAN": 1.7, "PBEsol": 1.57, "RPBE": 1.5}}, "lowest_route_along_the_normal_to_[-111]": {"hops_in_a_repeat": 24, "repeat_A": {"[-111]": 4.54, "the normal to [-111]": 7.84}, "highest_hop": 2, "migration_barrier_eV": {"r²SCAN": 1.7, "PBEsol": 1.57, "RPBE": 1.5}}}], "result": {"in the perfect crystal": {"migration_barrier_eV": {"r²SCAN": 0.61, "PBEsol": 0.61, "RPBE": 0.55}}, "along [-111]": {"migration_barrier_eV": {"r²SCAN": 1.7, "PBEsol": 1.57, "RPBE": 1.5}}, "along the normal to [-111]": {"migration_barrier_eV": {"r²SCAN": 1.7, "PBEsol": 1.57, "RPBE": 1.5}}, "segregation_energy_eV_negative_if_bound": {"r²SCAN": -1.23, "PBEsol": -0.69, "RPBE": -0.85}, "easiest_top_over_the_lowest_state_in_the_perfect_crystal_eV": {"r²SCAN": 0.47, "PBEsol": 0.88, "RPBE": 0.65}, "easiest_direction_less_the_perfect_crystal_eV": {"r²SCAN": 1.08, "PBEsol": 0.96, "RPBE": 0.94}, "agreement": "The methods agree on the sign. In r²SCAN, PBEsol and RPBE the migration barrier is higher along the interface. They span 0.14 eV, or 13% of the largest.", "with_the_segregation_energy_counted": {"about": "That difference plus the segregation energy is the change in the activation energy of the flux that this defect carries, while it's dilute and in equilibrium with the perfect crystal. A strongly bound one soon fills its sites, and then gains less. Another defect may carry more.", "easiest_direction_less_the_perfect_crystal_eV": {"r²SCAN": -0.14, "PBEsol": 0.27, "RPBE": 0.09}, "agreement": "The methods disagree on the sign. In r²SCAN that flux has a lower activation energy along the interface. In PBEsol and RPBE that flux has a higher activation energy along the interface. They span 0.41 eV, or 152% of the largest."}, "log10_rates": {"about": "The common logarithm of (kT/h) exp(−E/kT), per second, with that migration barrier as E. The prefactor is assumed, and entropies and correlation are left out, so it may be off by a few powers of ten. It's for a defect that is already there.", "at_100_C": {"easiest direction": {"r²SCAN": -10.1, "PBEsol": -8.3, "RPBE": -7.4, "spread": 2.7}, "perfect crystal": {"r²SCAN": 4.7, "PBEsol": 4.7, "RPBE": 5.5, "spread": 0.8}}, "at_400_C": {"easiest direction": {"r²SCAN": 0.4, "PBEsol": 1.4, "RPBE": 1.9, "spread": 1.5}, "perfect crystal": {"r²SCAN": 8.6, "PBEsol": 8.6, "RPBE": 9.0, "spread": 0.4}}}}, "structures": {"of": "B in place of Si, with one Si vacancy, at the interface, relaxed in r²SCAN", "cell_A": [[9.0347, 0.0, 0.0], [4.4959, 7.8367, 0.0], [-0.4958, 0.0552, 24.0466]], "interface_at_z_A": 12.02, "symbols": "Mo Mo Mo Mo C C C C C C C C C Si Si Si Si Si Si Si Si Si Si Si Si Si Si Si Si Si Mo Mo Mo Mo Mo Mo Mo Mo Mo Mo Mo Mo Mo Mo Mo Mo Mo Mo Mo Mo C C C C C C C C C C C C C C C C C C C C C C C C C C C Si Si Si Si Si Si Si Si Si Si Si Si Si Si Si Si Si Si Si Si Si Si Si Si Si Si Si Si Si Si Si Si Si Si Si Si Si Si Si Si Si Si Si Si Si Si Si Si Si Si Si Si Si Si Si Si Si Si Si Si Si Si Si Si Si B", "lowest_form_A": [[0.6, 0.37, 23.58], [5.13, 0.35, 23.55], [2.84, 4.3, 23.55], [7.38, 4.29, 23.73], [2.94, 1.72, 21.39], [5.98, 6.99, 21.56], [4.38, 4.33, 21.5], [9.02, 1.74, 21.56], [11.99, 6.96, 21.32], [10.52, 4.35, 21.49], [5.92, 1.68, 21.5], [8.99, 6.99, 21.49], [7.46, 4.34, 21.49], [2.88, 1.68, 23.28], [9.58, 2.96, 23.5], [7.33, 1.66, 23.64], [5.14, 2.99, 23.62], [5.07, 5.56, 23.64], [11.91, 6.91, 23.2], [9.64, 5.6, 23.67], [7.32, 6.86, 23.5], [4.45, 2.6, 20.82], [7.48, 7.83, 20.81], [5.95, 5.2, 20.93], [1.46, 2.62, 20.82], [4.48, 7.85, 20.84], [2.94, 5.21, 20.77], [7.46, 2.6, 20.94], [10.46, 7.82, 20.77], [8.96, 5.22, 20.91], [6.71, 6.17, 1.82], [11.24, 6.17, 1.82], [4.46, 2.24, 1.79], [8.98, 2.25, 1.82], [7.84, 4.19, 4.08], [3.32, 4.18, 4.06], [5.59, 0.27, 4.05], [1.07, 0.27, 4.06], [8.96, 2.21, 6.32], [4.44, 2.21, 6.3], [11.21, 6.13, 6.31], [6.7, 6.13, 6.32], [1.06, 0.23, 8.58], [5.56, 0.23, 8.55], [3.3, 4.14, 8.54], [7.82, 4.15, 8.59], [6.69, 6.14, 10.8], [11.29, 6.01, 10.76], [4.39, 2.17, 10.7], [8.8, 2.21, 10.94], [7.52, 4.41, 13.94], [6.03, 1.81, 13.89], [9.03, 7.02, 13.82], [4.51, 4.43, 13.82], [2.99, 1.75, 13.78], [6.0, 7.03, 13.95], [10.51, 4.4, 13.88], [9.04, 1.8, 13.97], [12.04, 7.03, 13.91], [7.5, 6.13, 16.43], [5.99, 3.52, 16.43], [4.49, 0.9, 16.37], [4.49, 6.12, 16.43], [2.99, 3.5, 16.36], [1.5, 0.91, 16.43], [10.5, 6.12, 16.39], [9.0, 3.52, 16.46], [7.51, 0.91, 16.44], [7.48, 7.84, 18.94], [5.96, 5.24, 19.0], [4.47, 2.62, 18.93], [4.48, 7.86, 18.94], [2.96, 5.23, 18.89], [1.46, 2.63, 18.94], [10.48, 7.84, 18.9], [8.99, 5.24, 18.99], [7.48, 2.61, 19.0], [8.98, 7.49, 1.74], [2.19, 0.93, 1.72], [4.47, 7.48, 1.72], [6.71, 0.91, 1.78], [6.73, 3.56, 1.83], [4.42, 4.86, 1.78], [2.22, 3.55, 1.74], [8.98, 4.86, 1.83], [10.11, 5.51, 4.04], [7.82, 6.8, 4.04], [5.58, 5.5, 4.04], [12.34, 6.8, 4.06], [7.86, 1.58, 4.05], [5.56, 2.87, 4.04], [3.33, 1.58, 4.02], [10.09, 2.87, 4.05], [2.18, 3.53, 6.32], [8.95, 4.81, 6.33], [6.71, 3.52, 6.31], [4.42, 4.82, 6.31], [4.45, 7.44, 6.34], [6.69, 0.9, 6.34], [8.96, 7.44, 6.3], [2.17, 0.89, 6.3], [3.24, 1.63, 8.49], [10.04, 2.81, 8.67], [7.84, 1.52, 8.62], [5.56, 2.84, 8.58], [5.57, 5.46, 8.59], [12.31, 6.78, 8.6], [10.1, 5.47, 8.63], [7.86, 6.67, 8.54], [4.44, 7.44, 10.84], [6.57, 0.74, 10.84], [6.65, 3.48, 10.82], [4.42, 4.78, 10.78], [2.16, 3.4, 10.84], [9.02, 4.75, 10.84], [8.99, 5.27, 13.24], [7.56, 2.68, 13.27], [10.55, 7.9, 13.22], [6.06, 5.33, 13.21], [4.53, 2.68, 13.17], [7.49, 7.81, 13.13], [2.96, 5.3, 13.18], [1.46, 2.66, 13.24], [4.52, 7.91, 13.3], [9.0, 7.0, 15.75], [7.5, 4.39, 15.81], [6.02, 1.78, 15.78], [5.99, 7.01, 15.81], [4.5, 4.4, 15.74], [2.99, 1.76, 15.71], [12.02, 7.01, 15.79], [10.5, 4.38, 15.77], [9.02, 1.78, 15.84], [4.48, 0.88, 18.27], [7.48, 6.1, 18.33], [5.98, 3.5, 18.34], [1.48, 0.89, 18.31], [4.47, 6.11, 18.31], [2.97, 3.49, 18.27], [7.5, 0.89, 18.32], [10.48, 6.1, 18.28], [8.98, 3.5, 18.35], [3.24, 0.27, 9.98]], "top_of_the_easiest_route_A": [[0.6, 0.37, 23.58], [5.13, 0.35, 23.55], [2.84, 4.3, 23.55], [7.38, 4.29, 23.73], [2.94, 1.72, 21.39], [5.98, 6.99, 21.56], [4.38, 4.33, 21.5], [9.02, 1.74, 21.56], [11.99, 6.96, 21.32], [10.52, 4.35, 21.49], [5.92, 1.68, 21.5], [8.99, 6.99, 21.49], [7.46, 4.34, 21.49], [2.88, 1.68, 23.28], [9.58, 2.96, 23.5], [7.33, 1.66, 23.64], [5.14, 2.99, 23.62], [5.07, 5.56, 23.64], [11.91, 6.91, 23.2], [9.64, 5.6, 23.67], [7.32, 6.86, 23.5], [4.45, 2.6, 20.82], [7.48, 7.83, 20.81], [5.95, 5.2, 20.93], [1.46, 2.62, 20.82], [4.48, 7.85, 20.84], [2.94, 5.21, 20.77], [7.46, 2.6, 20.94], [10.46, 7.82, 20.77], [8.96, 5.22, 20.91], [6.74, 6.13, 1.82], [11.27, 6.13, 1.82], [4.49, 2.21, 1.79], [9.01, 2.21, 1.82], [7.89, 4.11, 4.08], [3.37, 4.12, 4.06], [5.64, 0.2, 4.05], [1.13, 0.2, 4.05], [9.04, 2.1, 6.32], [4.53, 2.1, 6.3], [11.29, 6.03, 6.28], [6.77, 6.01, 6.32], [1.16, 0.1, 8.57], [5.69, 0.09, 8.53], [3.36, 3.98, 8.53], [7.96, 4.0, 8.62], [6.75, 5.97, 10.82], [11.39, 5.88, 10.67], [4.59, 1.92, 10.71], [9.08, 2.0, 10.91], [7.45, 4.49, 13.94], [5.98, 1.88, 13.91], [8.94, 7.13, 13.83], [4.43, 4.47, 13.81], [2.92, 1.86, 13.88], [5.92, 7.09, 13.94], [10.41, 4.5, 13.85], [8.96, 1.87, 13.99], [11.96, 7.1, 13.87], [7.45, 6.18, 16.43], [5.94, 3.58, 16.44], [4.45, 0.96, 16.4], [4.43, 6.17, 16.41], [2.93, 3.57, 16.37], [1.45, 0.96, 16.44], [10.45, 6.18, 16.39], [8.95, 3.58, 16.47], [7.46, 0.95, 16.44], [7.45, 7.87, 18.94], [5.93, 5.27, 19.0], [4.44, 2.65, 18.93], [4.45, 7.88, 18.95], [2.93, 5.26, 18.89], [1.43, 2.66, 18.94], [10.45, 7.87, 18.9], [8.97, 5.27, 18.99], [7.46, 2.63, 19.0], [9.01, 7.45, 1.74], [2.22, 0.9, 1.71], [4.5, 7.45, 1.71], [6.74, 0.87, 1.77], [6.76, 3.52, 1.83], [4.45, 4.82, 1.77], [2.25, 3.51, 1.74], [9.0, 4.82, 1.83], [10.17, 5.43, 4.03], [7.87, 6.72, 4.04], [5.64, 5.43, 4.04], [12.4, 6.73, 4.03], [7.91, 1.51, 4.03], [5.62, 2.8, 4.04], [3.39, 1.51, 4.02], [10.15, 2.8, 4.04], [2.28, 3.41, 6.32], [9.02, 4.7, 6.3], [6.79, 3.41, 6.35], [4.51, 4.71, 6.33], [4.53, 7.33, 6.3], [6.78, 0.8, 6.31], [9.04, 7.34, 6.29], [2.26, 0.79, 6.3], [3.44, 1.38, 8.57], [10.2, 2.58, 8.53], [7.93, 1.41, 8.59], [5.64, 2.74, 8.62], [5.66, 5.29, 8.66], [12.47, 6.61, 8.58], [10.18, 5.43, 8.44], [7.87, 6.64, 8.56], [9.09, 6.39, 10.68], [2.32, 0.77, 10.8], [4.52, 7.27, 10.87], [6.78, 0.66, 10.8], [6.72, 3.4, 10.9], [2.61, 3.4, 11.05], [8.88, 5.39, 13.21], [7.5, 2.76, 13.28], [10.47, 8.01, 13.22], [5.97, 5.36, 13.19], [4.45, 2.71, 13.16], [7.38, 7.95, 13.24], [2.91, 5.34, 13.15], [1.4, 2.74, 13.27], [4.44, 8.0, 13.3], [8.95, 7.07, 15.76], [7.45, 4.44, 15.81], [5.97, 1.84, 15.79], [5.93, 7.06, 15.81], [4.44, 4.44, 15.73], [2.93, 1.83, 15.76], [11.97, 7.06, 15.78], [10.44, 4.44, 15.76], [8.97, 1.84, 15.85], [4.45, 0.92, 18.28], [7.45, 6.13, 18.34], [5.95, 3.53, 18.34], [1.45, 0.92, 18.32], [4.44, 6.14, 18.3], [2.94, 3.53, 18.27], [7.47, 0.91, 18.32], [10.45, 6.14, 18.28], [8.95, 3.54, 18.35], [1.0, 4.06, 9.96]]}, "notes_on_the_results": {"doubts": ["For B in place of Si, with one Si vacancy, at the interface: at its highest point in either direction the two sides have sheared by 0.4 Å, which one defect couldn't do to a wide interface, so that barrier may depend on the cell's width.", "For B in place of Si, with one Si vacancy, at the interface: its highest hop along [-111] moves 3 atoms at once, by 6.9 Å in all, in a cell only 9.0 Å wide, so its barrier may depend on that width.", "For B in place of Si, with one Si vacancy, at the interface: its highest hop along the normal to [-111] moves 3 atoms at once, by 6.9 Å in all, in a cell only 9.0 Å wide, so its barrier may depend on that width."]}, "run_times": ["search for forms and paths on the learned potential PET-MAD (143 atoms): 6,156 s on 16 vCPUs (AMD EPYC).", "r²SCAN relaxations of forms, paths and saddles in the DFT code, 17 runs (143 atoms): 25 to 248 s each on one H100.", "force constants on the learned potential PET-MAD, from which DFT's optimiser starts, 12 runs (143 atoms): 33 to 337 s each on 8 vCPUs (AMD EPYC, Intel Xeon).", "search for forms and paths on the learned potential PET-MAD, 15 runs (80 to 143 atoms): 2 to 1,786 s each on 8 vCPUs (AMD EPYC, Intel Xeon).", "r²SCAN single point, with a search for lower electronic states, in the DFT code, 9 runs (143 to 432 atoms): 32 to 69 s each on one H100.", "PBEsol stresses of the perfect crystal, for its lattice, in the DFT code (3 atoms): 20 s on 16 vCPUs (AMD EPYC).", "PBEsol single point, with a search for lower electronic states, in the DFT code, 4 runs (143 to 432 atoms): 19 to 35 s each on one H100.", "RPBE stresses of the perfect crystal, for its lattice, in the DFT code (3 atoms): 19 s on 16 vCPUs (AMD EPYC).", "RPBE single point, with a search for lower electronic states, in the DFT code, 4 runs (143 to 432 atoms): 20 to 32 s each on one H100.", "r²SCAN single point, with a search for lower electronic states, in the DFT code (144 atoms): 37 s on one H200.", "PBEsol single point, with a search for lower electronic states, in the DFT code (144 atoms): 16 s on one H200.", "RPBE single point, with a search for lower electronic states, in the DFT code (144 atoms): 18 s on one H200.", "r²SCAN relaxations of forms, paths and saddles in the DFT code, 5 runs (80 atoms): 239 to 729 s each on 8 vCPUs (AMD EPYC, AMD EPYC 9755).", "r²SCAN single point, with a search for lower electronic states, in the DFT code, 10 runs (80 to 81 atoms): 231 to 466 s each on 8 vCPUs (AMD EPYC, AMD EPYC 9755).", "PBEsol single point, with a search for lower electronic states, in the DFT code, 6 runs (80 to 81 atoms): 78 to 167 s each on 8 vCPUs (AMD EPYC, AMD EPYC 9755).", "RPBE single point, with a search for lower electronic states, in the DFT code, 6 runs (80 to 81 atoms): 99 to 194 s each on 8 vCPUs (AMD EPYC, AMD EPYC 9755).", "r²SCAN relaxation (80 atoms): 88 s on 8 vCPUs (AMD EPYC 9755).", "rev-vdW-DF2 stresses of the perfect crystal, for its lattice, in the DFT code (3 atoms): 36 s on 16 vCPUs (Intel Xeon).", "rev-vdW-DF2 single point, with a search for lower electronic states, in the DFT code, 2 runs (80 to 81 atoms): 112 to 154 s each on 8 vCPUs (AMD EPYC, AMD EPYC 9755).", "r²SCAN relaxation (431 atoms): 16 s on one H100.", "rev-vdW-DF2 single point, with a search for lower electronic states, in the DFT code, 2 runs (431 to 432 atoms): 23 to 34 s each on one H100."]}